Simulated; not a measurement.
{"material": "amorphous Tm₀.₈Ti₀.₂O₁.₆ on GaN", "family": "amorphous insulators on GaN and silicon carbide", "design": {"channel": "GaN", "host": "Tm", "guest": "Ti", "share": 0.2, "nitrogen": 0}, "what": "one cell of amorphous Tm₀.₈Ti₀.₂O₁.₆", "formula": "Ti8Tm32O64", "method": "Quenched from the melt with the learned potential PET-MAD, which also gave the vibrations, and relaxed with its cell in r²SCAN (our DFT code). The gap with vibrations is from one snapshot, so its difference from the gap at rest is noisy. A gap is at Γ. It passes over one filled level for every 20 anions, and up to as many empty ones that are spread over fewer than ten atoms. The optical permittivity is from r²SCAN in VASP.", "check_against_measurements": {"summary": "Barriers for holes were compared with 18 photoemission values from three groups, mostly of simple oxides on GaN. A change of insulator within one group's values was 0.63 eV off, against 1.03 eV for predicting no change, but among the metal oxides alone it was hardly better than predicting no change. Barriers for electrons failed the same check (1.6 eV off, no better than no change), and oxynitrides, the interface's own dipole and the other properties are unchecked.", "properties": {"barrier for holes": {"bar": "missed, with an error in a change of 0.63 eV, where 0.5 was allowed and predicting no change gives 1.03", "least_change_taken_as_resolved": "0.65 eV"}}, "failed": {"barrier for electrons": "an error in a change of 1.63 eV, against a bar of 0.50 and 1.60 for predicting no change"}}, "known_limit": "Against 12 measured cases on GaN and SiC, ten of this method's conduction edges were within about 0.8 eV, as often high as low. MgO's was about 3 eV too low, and that of an oxide of Al and Ti 1.5 eV too high. So a change in the barrier for electrons between insulators was no better than predicting none. Where our DFT code holds a lanthanide's 4f shell in the core, it uses pslibrary's PAW files with an added f projector. That projector was set by agreement with VASP, so a repeat in VASP isn't wholly independent.", "caveats": ["The learned potential treated Tm as Lu. DFT has Tm with its 4f shell in the core, so the edges leave out any 4f levels.", "By our own rule, a cell is partly crystallised if its cations' strongest Bragg peak is over half a perfect crystal's. Glassy ones have 0.15 to 0.4 of it, and some lie between.", "The hybrid's gaps of these glasses can miss those of real films by about 2 eV either way. Silica's is 9.9 eV against a measured 8.9 (Afanas'ev and Stesmans, 2000), and MgO's barriers on GaN are 2.3 eV for holes and 0.1 for electrons, against a measured 1.2 and 2.8 (Supardan and colleagues, 2019)."], "quench_ps": 14.4, "partly_crystallised": false, "density_g_cm3": 7.922, "optical_permittivity_zz": 3.885, "gap_ev": {"r2scan": 4.026, "hse06": 5.228, "dielectric_dependent_pbe0": 6.068, "dielectric_dependent_pbe0_with_vibrations": 5.827}, "cations": {"Ti": {"anions_around": 5.125, "median_bond_angstrom": 1.906}, "Tm": {"anions_around": 6.469, "median_bond_angstrom": 2.244}}, "largest_force_left_ev_angstrom": 0.025, "structure_from_learned_potential": {"lattice_angstrom": [[11.287, 0.0, 0.0], [0.0, 11.287, 0.0], [0.0, 0.0, 11.287]], "sites_fractional": [["O", 0.6123, 0.7039, 0.1067], ["O", 0.8567, 0.3876, 0.8082], ["O", 0.7663, 0.6059, 0.6061], ["O", 0.562, 0.3759, 0.5447], ["O", 0.4475, 0.7515, 0.7959], ["O", 0.6518, 0.4635, 0.0651], ["Tm", 0.2548, 0.8071, 0.1863], ["Tm", 0.0305, 0.0188, 0.3732], ["Tm", 0.9642, 0.7417, 0.2685], ["O", 0.6385, 0.9119, 0.7468], ["Tm", 0.4446, 0.1483, 0.0705], ["O", 0.9218, 0.8882, 0.7048], ["O", 0.1249, 0.2965, 0.118], ["Tm", 0.7688, 0.6084, 0.0124], ["Tm", 0.0709, 0.995, 0.646], ["O", 0.5631, 0.5312, 0.7436], ["Tm", 0.2156, 0.2177, 0.8531], ["Tm", 0.9583, 0.2581, 0.6845], ["O", 0.6064, 0.2907, 0.7768], ["O", 0.9266, 0.1047, 0.5486], ["Ti", 0.6913, 0.3426, 0.1679], ["Tm", 0.7085, 0.4308, 0.6758], ["Tm", 0.4532, 0.4006, 0.8378], ["O", 0.5388, 0.672, 0.5362], ["O", 0.1611, 0.587, 0.1028], ["O", 0.908, 0.9137, 0.2665], ["Tm", 0.8172, 0.0411, 0.1625], ["O", 0.0779, 0.0009, 0.8445], ["O", 0.9021, 0.4283, 0.0604], ["O", 0.1409, 0.7141, 0.316], ["Ti", 0.558, 0.8326, 0.1938], ["O", 0.8421, 0.1369, 0.7838], ["O", 0.3533, 0.7826, 0.0109], ["O", 0.6701, 0.1078, 0.5472], ["Tm", 0.8052, 0.2066, 0.4292], ["O", 0.714, 0.7209, 0.8805], ["Ti", 0.0686, 0.6699, 0.0057], ["O", 0.3261, 0.5297, 0.7536], ["O", 0.7476, 0.8698, 0.5233], ["Ti", 0.1792, 0.7769, 0.5343], ["O", 0.3667, 0.2893, 0.9708], ["O", 0.4173, 0.9084, 0.2358], ["O", 0.5619, 0.0796, 0.938], ["Tm", 0.4249, 0.5295, 0.591], ["Tm", 0.4297, 0.7813, 0.4253], ["Tm", 0.1681, 0.1132, 0.1281], ["Ti", 0.3608, 0.6654, 0.8922], ["O", 0.2737, 0.0646, 0.9761], ["O", 0.1718, 0.1115, 0.4652], ["O", 0.1969, 0.8516, 0.6781], ["Tm", 0.2322, 0.269, 0.555], ["O", 0.056, 0.6428, 0.5914], ["Tm", 0.5174, 0.2074, 0.6187], ["Tm", 0.137, 0.5453, 0.7447], ["O", 0.1322, 0.1725, 0.6913], ["O", 0.4083, 0.5318, 0.9817], ["O", 0.8023, 0.0055, 0.9592], ["O", 0.792, 0.3554, 0.296], ["O", 0.3493, 0.442, 0.223], ["O", 0.4937, 0.9639, 0.4625], ["O", 0.066, 0.45, 0.3479], ["O", 0.7092, 0.0695, 0.3255], ["Tm", 0.3291, 0.0472, 0.3711], ["Ti", 0.6496, 0.9703, 0.4372], ["O", 0.3558, 0.273, 0.7153], ["O", 0.1927, 0.6895, 0.8685], ["O", 0.9231, 0.6827, 0.0938], ["Tm", 0.8973, 0.7557, 0.5785], ["O", 0.0133, 0.2318, 0.8926], ["Ti", 0.974, 0.4014, 0.9224], ["Tm", 0.6813, 0.6244, 0.4189], ["O", 0.3197, 0.4246, 0.4663], ["Tm", 0.2374, 0.5498, 0.3403], ["O", 0.9429, 0.1693, 0.2947], ["O", 0.3884, 0.6799, 0.2654], ["O", 0.0358, 0.8641, 0.4927], ["O", 0.5508, 0.2696, 0.1939], ["Tm", 0.7045, 0.1895, 0.9035], ["O", 0.9889, 0.0743, 0.0694], ["O", 0.8452, 0.3519, 0.5537], ["Tm", 0.9764, 0.3427, 0.2202], ["O", 0.6429, 0.9443, 0.1269], ["Tm", 0.4561, 0.3424, 0.3528], ["O", 0.0839, 0.3984, 0.6206], ["O", 0.619, 0.7999, 0.3409], ["O", 0.5832, 0.4974, 0.3158], ["O", 0.1495, 0.405, 0.8869], ["O", 0.4013, 0.198, 0.4712], ["Tm", 0.2216, 0.8868, 0.8921], ["Tm", 0.6198, 0.7194, 0.7147], ["Tm", 0.2527, 0.4192, 0.0614], ["Tm", 0.4954, 0.5571, 0.1573], ["O", 0.8713, 0.6455, 0.399], ["Ti", 0.9533, 0.0732, 0.915], ["O", 0.2952, 0.6554, 0.5088], ["O", 0.1163, 0.8237, 0.0408], ["O", 0.9904, 0.571, 0.8865], ["O", 0.7605, 0.2232, 0.082], ["Tm", 0.6475, 0.9004, 0.9305], ["Tm", 0.9667, 0.4947, 0.4975], ["O", 0.2719, 0.8774, 0.4503], ["Tm", 0.7798, 0.9998, 0.6687], ["O", 0.3307, 0.1622, 0.2196], ["O", 0.1728, 0.9746, 0.2522]]}, "structure_after_r2scan": {"lattice_angstrom": [[11.306, 0.03, -0.002], [0.03, 11.221, -0.352], [-0.002, -0.352, 11.268]], "sites_fractional": [["O", 0.6161, 0.6825, 0.1116], ["O", 0.8349, 0.3979, 0.8242], ["O", 0.7575, 0.6112, 0.6056], ["O", 0.5557, 0.3746, 0.5461], ["O", 0.4249, 0.7608, 0.784], ["O", 0.6611, 0.4367, 0.0533], ["Tm", 0.2538, 0.7938, 0.1808], ["Tm", 0.0355, 0.0081, 0.3745], ["Tm", 0.9655, 0.7238, 0.2635], ["O", 0.6337, 0.9198, 0.7479], ["Tm", 0.4516, 0.16, 0.0624], ["O", 0.9204, 0.8981, 0.7104], ["O", 0.1431, 0.2854, 0.1057], ["Tm", 0.7632, 0.6086, 0.999], ["Tm", 0.0705, 0.998, 0.6508], ["O", 0.551, 0.5418, 0.7487], ["Tm", 0.2053, 0.2141, 0.8631], ["Tm", 0.9492, 0.2622, 0.6909], ["O", 0.6029, 0.3, 0.7765], ["O", 0.9205, 0.1077, 0.5608], ["Ti", 0.6947, 0.3551, 0.195], ["Tm", 0.6991, 0.4393, 0.6764], ["Tm", 0.4424, 0.3986, 0.8321], ["O", 0.5362, 0.6695, 0.5313], ["O", 0.1541, 0.612, 0.0982], ["O", 0.9175, 0.901, 0.2604], ["Tm", 0.8265, 0.0336, 0.1689], ["O", 0.0935, 0.0228, 0.8552], ["O", 0.9226, 0.444, 0.0644], ["O", 0.1412, 0.712, 0.3252], ["Ti", 0.5589, 0.8228, 0.1883], ["O", 0.8328, 0.1409, 0.8087], ["O", 0.3553, 0.7814, 0.0077], ["O", 0.671, 0.108, 0.5488], ["Tm", 0.803, 0.2023, 0.4346], ["O", 0.7013, 0.7296, 0.8826], ["Ti", 0.0629, 0.6882, 0.9947], ["O", 0.3189, 0.5214, 0.7439], ["O", 0.7483, 0.8684, 0.5238], ["Ti", 0.1757, 0.7734, 0.526], ["O", 0.3649, 0.2965, 0.9711], ["O", 0.4177, 0.894, 0.2409], ["O", 0.5996, 0.1129, 0.9561], ["Tm", 0.4223, 0.5284, 0.5858], ["Tm", 0.4285, 0.7767, 0.4221], ["Tm", 0.1835, 0.1004, 0.1249], ["Ti", 0.359, 0.6637, 0.8835], ["O", 0.2964, 0.0608, 0.9741], ["O", 0.1722, 0.1018, 0.4752], ["O", 0.1915, 0.8516, 0.6775], ["Tm", 0.2273, 0.266, 0.5632], ["O", 0.0527, 0.6361, 0.5782], ["Tm", 0.5158, 0.2045, 0.6164], ["Tm", 0.1313, 0.5468, 0.7324], ["O", 0.1228, 0.1812, 0.697], ["O", 0.4015, 0.5338, 0.9787], ["O", 0.8359, 0.98, 0.9741], ["O", 0.811, 0.3664, 0.3175], ["O", 0.3457, 0.4343, 0.2174], ["O", 0.4934, 0.9616, 0.469], ["O", 0.0635, 0.4391, 0.3281], ["O", 0.7112, 0.0571, 0.328], ["Tm", 0.3314, 0.0375, 0.3738], ["Ti", 0.6496, 0.9622, 0.4371], ["O", 0.3507, 0.2598, 0.7183], ["O", 0.1934, 0.6903, 0.8623], ["O", 0.9164, 0.6943, 0.0783], ["Tm", 0.8968, 0.7542, 0.5821], ["O", 0.0024, 0.2467, 0.8978], ["Ti", 0.9756, 0.416, 0.9196], ["Tm", 0.6823, 0.6234, 0.4158], ["O", 0.311, 0.4167, 0.4635], ["Tm", 0.2311, 0.5399, 0.3428], ["O", 0.9399, 0.1554, 0.3063], ["O", 0.3875, 0.6673, 0.2602], ["O", 0.0312, 0.8635, 0.4963], ["O", 0.565, 0.2615, 0.2016], ["Tm", 0.7177, 0.2549, 0.9232], ["O", 0.9943, 0.1045, 0.0807], ["O", 0.8367, 0.3508, 0.564], ["Tm", 0.9711, 0.3079, 0.1954], ["O", 0.6439, 0.9331, 0.1246], ["Tm", 0.4348, 0.3169, 0.3399], ["O", 0.0714, 0.3944, 0.6125], ["O", 0.6186, 0.7955, 0.3377], ["O", 0.6003, 0.4853, 0.2981], ["O", 0.1477, 0.4115, 0.8816], ["O", 0.3959, 0.1939, 0.473], ["Tm", 0.2346, 0.8865, 0.8793], ["Tm", 0.6072, 0.7286, 0.7152], ["Tm", 0.2417, 0.4318, 0.0571], ["Tm", 0.4946, 0.542, 0.1515], ["O", 0.8698, 0.6418, 0.3972], ["Ti", 0.9543, 0.0795, 0.9243], ["O", 0.2952, 0.6529, 0.5048], ["O", 0.1205, 0.8395, 0.0306], ["O", 0.9877, 0.5806, 0.8712], ["O", 0.7895, 0.2377, 0.1105], ["Tm", 0.6657, 0.924, 0.931], ["Tm", 0.9557, 0.4789, 0.4768], ["O", 0.2706, 0.8751, 0.4535], ["Tm", 0.776, 0.009, 0.6732], ["O", 0.3442, 0.1627, 0.2279], ["O", 0.1804, 0.9706, 0.2516]]}, "run_times": ["r²SCAN and HSE06 on the channel's crystal in our DFT code (4 atoms): 11 s on 16 vCPUs (Intel Xeon).", "melt, quench and vibrations of the glass with PET-MAD, 6 runs (104 atoms): 790 to 1,657 s each on 4 vCPUs (AMD EPYC, Intel Xeon).", "r²SCAN relaxation of the glass in our DFT code, 6 runs (104 atoms): 150 to 540 s each on 16 vCPUs (AMD EPYC, Intel Xeon).", "levels of the glass in our DFT code, once with HSE06 and twice with dielectric-dependent PBE0, 6 runs (104 atoms): 313 to 542 s each on 16 vCPUs (AMD EPYC, Intel Xeon).", "melt and quench of the insulator on the channel with PET-MAD, 10 runs (281 atoms): 773 to 3,051 s each on 16 vCPUs (AMD EPYC, Intel Xeon).", "r²SCAN relaxation of the stack in our DFT code, 10 runs (371 atoms): 393 to 1,721 s each on 16 vCPUs (AMD EPYC, Intel Xeon)."]}